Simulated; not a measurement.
{"formula": "CdH10C8O12", "space_group": "P-1", "property": "Seebeck coefficient against doping and temperature", "of": {"carriers": "electrons"}, "method": {"name": "Boltzmann equation at a constant relaxation time, on r²SCAN's bands with spin–orbit coupling and without rVV10", "program": "The DFT code and BoltzTraP2 26.3.1", "known_error": "In our only tests with gaps over 1 eV in r²SCAN, on three oxides and TiCoSb, whose gaps reach 2.2 eV, it fell short of all 14 measured coefficients, typically by a third. Our checks add no k-points between the lines that a note describes, so a value can occasionally be off by several times what they show, above all where many bands cross near an edge, as in a supercell."}, "notes": ["Each mass is that of one parabolic band with as many electrons and the same conductivity or Seebeck coefficient.", "While one sign of carrier conducts, the coefficient depends on how the relaxation time changes with energy, and not on its length. The second set of values has scattering in proportion to the density of states, which in doped crystals missed measurements by more, nearly always falling short, and sometimes had the wrong sign.", "The highest power factor is sought among the dopings of 10¹⁷ to 10²¹ per cm³ that give the coefficient the carriers' own sign, and leave the Fermi level within 0.5 eV of the gap.", "Doping only moves the Fermi level in the static crystal's bands, which is crude at 10²¹ per cm³. Phonon drag and polarons are left out, and whether the crystal can be so doped or so heated isn't calculated.", "The remaining notes are on the crystal's structure and ground state.", "The gap in r²SCAN+rVV10 is typically 20 to 30% too narrow, by our tests."], "caution": "Some of these results are doubtful; see the notes after them.", "structure": {"cell": {"a": 5.068, "b": 7.421, "c": 8.93, "alpha": 65.31, "beta": 77.41, "gamma": 75.08}, "sites": [["Cd", "1a", 0, 0, 0], ["H", "1b", 0, 0, 0.5], ["H", "1g", 0, 0.5, 0.5], ["H", "2i", 0.0888, 0.3935, 0.8634], ["H", "2i", 0.1863, 0.3035, 0.0394], ["H", "2i", 0.2453, 0.8157, 0.2889], ["H", "2i", 0.4709, 0.7629, 0.1517], ["C", "2i", 0.3211, 0.3138, 0.2885], ["C", "2i", 0.3662, 0.3311, 0.4389], ["C", "2i", 0.3688, 0.8002, 0.5623], ["C", "2i", 0.4095, 0.8242, 0.709], ["O", "2i", 0.1342, 0.3759, 0.1996], ["O", "2i", 0.1994, 0.2734, 0.9392], ["O", "2i", 0.1818, 0.8765, 0.4659], ["O", "2i", 0.228, 0.4145, 0.5365], ["O", "2i", 0.2723, 0.7822, 0.191], ["O", "2i", 0.2849, 0.9287, 0.7892]], "relaxed_in": "r²SCAN+rVV10", "starting_structure": "a measured one from the Crystallography Open Database"}, "values": {"net_doping_per_cm3": [1e+18, 1e+19, 1e+20, 1e+21], "seebeck_coefficient_microvolt_per_K": {"300 K": [-698, -500, -300, -91], "600 K": [-730, -531, -332, -122], "900 K": [-746, -548, -348, -140]}, "seebeck_coefficient_with_scattering_by_density_of_states_microvolt_per_K": {"300 K": [-730, -532, -333, -124], "600 K": [-759, -560, -361, -146], "900 K": [-765, -566, -367, -154]}, "seebeck_coefficient_by_axis_microvolt_per_K": {"best conducting": {"300 K": [-700, -502, -302, -92], "600 K": [-731, -532, -333, -123], "900 K": [-746, -548, -348, -140]}, "second": {"300 K": [-632, -433, -232, -7], "600 K": [-665, -466, -266, -59], "900 K": [-725, -526, -329, -165]}, "third": {"300 K": [-636, -437, -236, -18], "600 K": [-676, -478, -279, -81], "900 K": [-747, -549, -353, -193]}}, "conductivity_over_relaxation_time_1e18_per_ohm_m_s": {"300 K": [0.0085, 0.085, 0.85, 8.0], "600 K": [0.0079, 0.079, 0.78, 7.4], "900 K": [0.0071, 0.071, 0.71, 6.6]}, "conductivity_over_relaxation_time_by_axis_1e18_per_ohm_m_s": {"best conducting": {"300 K": [0.025, 0.25, 2.5, 24], "600 K": [0.023, 0.23, 2.3, 22], "900 K": [0.021, 0.21, 2.1, 20]}, "second": {"300 K": [0.00064, 0.0063, 0.06, 0.28], "600 K": [0.00034, 0.0034, 0.032, 0.19], "900 K": [0.00025, 0.0025, 0.024, 0.18]}, "third": {"300 K": [0.00018, 0.0018, 0.017, 0.084], "600 K": [0.0001, 0.001, 0.0099, 0.063], "900 K": [8.1e-05, 0.00081, 0.0079, 0.064]}}, "fermi_level_above_the_conduction_band_bottom_eV": {"300 K": [-0.16, -0.1, -0.04, 0.05], "600 K": [-0.35, -0.23, -0.11, 0.04], "900 K": [-0.55, -0.38, -0.19, 0.02]}, "conductivity_mass_in_electron_masses": {"300 K": [3.3, 3.3, 3.3, 3.5], "600 K": [3.6, 3.6, 3.6, 3.8], "900 K": [3.9, 4.0, 4.0, 4.3]}, "seebeck_mass_in_electron_masses": {"300 K": [4.9, 4.9, 4.7, 3.2], "600 K": [3.1, 3.1, 3.0, 2.3], "900 K": [2.4, 2.4, 2.3, 1.9]}, "highest_power_factor_over_relaxation_time_1e10_W_per_m_K2_s": {"300 K": 10, "600 K": 14, "900 K": 15}, "doping_at_that_power_factor_per_cm3": {"300 K": 4e+20, "600 K": 5e+20, "900 K": 6e+20}, "seebeck_coefficient_at_that_power_factor_microvolt_per_K": {"300 K": -184, "600 K": -191, "900 K": -194}, "gap_of_these_bands_eV": 3.05}, "ground_state": {"method": "r²SCAN+rVV10", "program": "dft", "energy_above_hull_meV_per_atom": 201, "magnetic_order": "none"}, "notes_on_the_results": {"notes": ["The bands have a gap of 3.05 eV, against a gap of 3.05 eV without spin–orbit coupling.", "Within 0.3 eV of their bottom, the conduction bands have minima at the zone-boundary point k = (0.5, 0, 0.5) (one valley). Here k is in the reciprocal axes of the conventional cell. Valleys with a barrier of under 15 meV between them count as one. Where two bands cross, the interpolation can make the crossing look like a valley.", "The sums count the calculated bands' states within 1.2 eV of the band edges, with BoltzTraP2's limit on the Fermi function's argument (fd._FD_XMAX) set to 60. For the second set, our script finds the mean squared velocity at each energy in bins of 0.005 meV, on up to eight randomly shifted k-meshes.", "BoltzTraP2 interpolated the bands from 1,017 k-points that symmetry leaves distinct, and misses further points near the edges by about 1 meV. The crystal's lattice planes lie up to 8.0 Å apart, so each k-point near a band edge was put on a line of 12 across the zone, at right angles to those planes. As a check, the sums were repeated with lines of half as many, and with a Fourier series that is smoother from one line to the next, each time with other random shifts. That changes the given tables of Seebeck coefficients and conductivities by 3% or less, with a coefficient's size taken as at least 86 μV/K and at most 500.", "The values without an axis are for grains of all orientations side by side. In so low a symmetry the axes are the conductivity's principal ones, which are found anew at each doping and temperature. It can conduct under 5% as well along the second and along the third as it does at best, so the coefficient there is of little use.", "The remaining notes are on the crystal's structure and ground state.", "Its volume ends 6% smaller than in the measured structure from which it began. The calculation leaves out thermal and zero-point expansion."]}, "run_times": {"this_property": ["r²SCAN single point, 2 runs (31 atoms): 8 s (36 k-points) and 19 s (150 k-points) on 16 vCPUs.", "r²SCAN single point with band energies, 2 runs (31 atoms, 36 k-points): 11 s (bands at 44 k-points) and 16 s (bands at 101 k-points) on 16 vCPUs (AMD EPYC).", "r²SCAN+SOC single point with band energies, 3 runs (31 atoms, 36 k-points): from 62 s (bands at 76 k-points) to 1.9 min (bands at 152 k-points) on 16 vCPUs (Intel Xeon), summing to 4.8 min.", "r²SCAN+SOC single point with band energies, 3 runs (31 atoms, 36 k-points): from 2.9 min (bands at 226 k-points) to 5.6 min (bands at 227 k-points) on 16 vCPUs (Intel Xeon), summing to 12 min.", "BoltzTraP2, band interpolation and Boltzmann transport, 3 runs (31 atoms, 9 bands): from 17 s (510 irreducible k-points) to 21 s (1,017 irreducible k-points) on 4 vCPUs (Intel Xeon), summing to 59 s.", "BoltzTraP2, band interpolation and search for valleys (31 atoms, 9 bands, 343 irreducible k-points): 2 s on 4 vCPUs (AMD EPYC).", "Together these used 4.8 vCPU-hours."]}}